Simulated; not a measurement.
{"material": "amorphous La₀.₈Al₀.₂O₁.₂₉N₀.₁₄ on GaN", "family": "amorphous insulators on GaN and silicon carbide", "design": {"channel": "GaN", "host": "La", "guest": "Al", "share": 0.2, "nitrogen": 0.1}, "what": "one cell of amorphous La₀.₈Al₀.₂O₁.₂₉N₀.₁₄", "formula": "Al8La32N6O51", "method": "Quenched from the melt with the learned potential PET-MAD, which also gave the vibrations, and relaxed with its cell in r²SCAN (our DFT code). The gap with vibrations is from one snapshot, so its difference from the gap at rest is noisy. A gap is at Γ. It passes over one filled level for every 20 anions, and up to as many empty ones that are spread over fewer than ten atoms. The optical permittivity is from r²SCAN in VASP.", "check_against_measurements": {"summary": "Barriers for holes were compared with 18 photoemission values from three groups, mostly of simple oxides on GaN. A change of insulator within one group's values was 0.63 eV off, against 1.03 eV for predicting no change, but among the metal oxides alone it was hardly better than predicting no change. Barriers for electrons failed the same check (1.6 eV off, no better than no change), and oxynitrides, the interface's own dipole and the other properties are unchecked.", "properties": {"barrier for holes": {"bar": "missed, with an error in a change of 0.63 eV, where 0.5 was allowed and predicting no change gives 1.03", "least_change_taken_as_resolved": "0.65 eV"}}, "failed": {"barrier for electrons": "an error in a change of 1.63 eV, against a bar of 0.50 and 1.60 for predicting no change"}}, "known_limit": "Against 12 measured cases on GaN and SiC, ten of this method's conduction edges were within about 0.8 eV, as often high as low. MgO's was about 3 eV too low, and that of an oxide of Al and Ti 1.5 eV too high. So a change in the barrier for electrons between insulators was no better than predicting none.", "caveats": ["By our own rule, a cell is partly crystallised if its cations' strongest Bragg peak is over half a perfect crystal's. Glassy ones have 0.15 to 0.4 of it, and some lie between.", "The hybrid's gaps of these glasses can miss those of real films by about 2 eV either way. Silica's is 9.9 eV against a measured 8.9 (Afanas'ev and Stesmans, 2000), and MgO's barriers on GaN are 2.3 eV for holes and 0.1 for electrons, against a measured 1.2 and 2.8 (Supardan and colleagues, 2019)."], "quench_ps": 13.8, "partly_crystallised": false, "density_g_cm3": 5.555, "optical_permittivity_zz": 4.114, "gap_ev": {"r2scan": 3.057, "hse06": 3.911, "dielectric_dependent_pbe0": 4.586, "dielectric_dependent_pbe0_with_vibrations": 4.386}, "cations": {"Al": {"anions_around": 4.0, "median_bond_angstrom": 1.784}, "La": {"anions_around": 6.094, "median_bond_angstrom": 2.464}}, "largest_force_left_ev_angstrom": 0.039, "structure_from_learned_potential": {"lattice_angstrom": [[11.839, 0.0, 0.0], [0.0, 11.839, 0.0], [0.0, 0.0, 11.839]], "sites_fractional": [["O", 0.9602, 0.0181, 0.2456], ["La", 0.0416, 0.606, 0.2065], ["Al", 0.0588, 0.7854, 0.463], ["Al", 0.2811, 0.3995, 0.9416], ["O", 0.8595, 0.5451, 0.596], ["O", 0.8087, 0.7511, 0.9905], ["O", 0.1582, 0.4879, 0.324], ["La", 0.5308, 0.9251, 0.0931], ["O", 0.5916, 0.8966, 0.9034], ["La", 0.1553, 0.3125, 0.2263], ["O", 0.3607, 0.9367, 0.9843], ["La", 0.2015, 0.6264, 0.6974], ["La", 0.1369, 0.2761, 0.7214], ["O", 0.1643, 0.4419, 0.6157], ["O", 0.6972, 0.7634, 0.5356], ["O", 0.5687, 0.9996, 0.2748], ["O", 0.1498, 0.1076, 0.8572], ["La", 0.313, 0.6308, 0.3521], ["O", 0.9549, 0.7538, 0.5633], ["O", 0.5596, 0.7599, 0.7122], ["O", 0.7213, 0.9894, 0.0873], ["Al", 0.906, 0.6628, 0.6776], ["O", 0.5238, 0.7207, 0.0527], ["La", 0.0041, 0.4279, 0.4884], ["O", 0.0827, 0.8873, 0.7442], ["La", 0.8471, 0.8501, 0.1642], ["La", 0.4176, 0.8815, 0.8031], ["N", 0.0013, 0.7561, 0.3228], ["O", 0.4814, 0.0301, 0.5318], ["La", 0.3389, 0.6529, 0.0253], ["O", 0.2244, 0.7129, 0.1893], ["O", 0.4229, 0.5544, 0.2024], ["La", 0.725, 0.378, 0.384], ["N", 0.0186, 0.6195, 0.7786], ["La", 0.3071, 0.3647, 0.4873], ["La", 0.9969, 0.1056, 0.4279], ["La", 0.7009, 0.061, 0.8797], ["O", 0.7016, 0.9704, 0.6721], ["N", 0.2923, 0.0072, 0.6753], ["La", 0.8034, 0.3922, 0.7269], ["O", 0.3242, 0.7095, 0.8302], ["O", 0.4635, 0.1519, 0.1077], ["O", 0.4719, 0.1089, 0.7946], ["La", 0.5532, 0.6065, 0.5719], ["La", 0.5903, 0.8826, 0.4267], ["La", 0.1287, 0.8981, 0.226], ["La", 0.4992, 0.3279, 0.7654], ["O", 0.6458, 0.5621, 0.4008], ["O", 0.0896, 0.9327, 0.4599], ["La", 0.6149, 0.6148, 0.2043], ["O", 0.2684, 0.3093, 0.0595], ["O", 0.1907, 0.7269, 0.507], ["O", 0.8318, 0.629, 0.179], ["O", 0.6478, 0.4145, 0.1959], ["O", 0.8877, 0.0086, 0.8478], ["La", 0.8253, 0.3672, 0.0977], ["La", 0.7507, 0.098, 0.2562], ["La", 0.8241, 0.6707, 0.4098], ["N", 0.9909, 0.3512, 0.8315], ["O", 0.0529, 0.1009, 0.644], ["O", 0.1831, 0.5052, 0.9132], ["O", 0.1118, 0.2669, 0.4231], ["O", 0.9673, 0.5461, 0.0102], ["Al", 0.4105, 0.1055, 0.6498], ["La", 0.6715, 0.1427, 0.5676], ["La", 0.9797, 0.1681, 0.9527], ["La", 0.9785, 0.803, 0.8884], ["O", 0.792, 0.2152, 0.9881], ["O", 0.3024, 0.3037, 0.8312], ["O", 0.3783, 0.5389, 0.5247], ["O", 0.8381, 0.3055, 0.548], ["N", 0.8113, 0.7638, 0.7512], ["O", 0.9049, 0.4958, 0.3472], ["O", 0.0259, 0.821, 0.0781], ["O", 0.6155, 0.4812, 0.7099], ["O", 0.4126, 0.4661, 0.967], ["La", 0.4628, 0.3617, 0.1385], ["Al", 0.8375, 0.6129, 0.0327], ["Al", 0.1501, 0.0184, 0.7323], ["La", 0.3339, 0.1293, 0.9542], ["O", 0.6961, 0.7883, 0.285], ["O", 0.7298, 0.5299, 0.9786], ["O", 0.6238, 0.2064, 0.3837], ["O", 0.2842, 0.0044, 0.3217], ["N", 0.4216, 0.2535, 0.6006], ["O", 0.4347, 0.7715, 0.4337], ["La", 0.2906, 0.912, 0.4968], ["Al", 0.0338, 0.4979, 0.8803], ["O", 0.6818, 0.2358, 0.7427], ["Al", 0.6918, 0.8206, 0.6738], ["La", 0.9097, 0.9486, 0.6521], ["La", 0.6458, 0.6933, 0.8869], ["La", 0.4378, 0.1305, 0.328], ["O", 0.3512, 0.3076, 0.2971], ["O", 0.0128, 0.2891, 0.1017], ["O", 0.8122, 0.0434, 0.4639], ["O", 0.8337, 0.2653, 0.2687]]}, "structure_after_r2scan": {"lattice_angstrom": [[11.768, 0.048, -0.195], [0.048, 11.983, -0.403], [-0.195, -0.403, 11.805]], "sites_fractional": [["O", 0.9577, 0.0068, 0.2569], ["La", 0.0476, 0.5852, 0.2063], ["Al", 0.0609, 0.7744, 0.4612], ["Al", 0.2723, 0.3868, 0.9513], ["O", 0.8172, 0.5519, 0.6061], ["O", 0.8142, 0.7391, 0.9908], ["O", 0.1757, 0.4794, 0.3106], ["La", 0.5447, 0.9167, 0.0917], ["O", 0.5974, 0.8957, 0.8978], ["La", 0.1507, 0.2978, 0.2357], ["O", 0.3724, 0.9334, 0.9897], ["La", 0.1801, 0.6572, 0.6931], ["La", 0.1559, 0.2744, 0.6958], ["O", 0.1701, 0.4639, 0.6193], ["O", 0.7084, 0.7777, 0.5292], ["O", 0.5731, 0.0008, 0.2821], ["O", 0.1525, 0.0722, 0.8881], ["La", 0.3234, 0.6335, 0.3451], ["O", 0.9693, 0.7185, 0.56], ["O", 0.5587, 0.7664, 0.6944], ["O", 0.7304, 0.9909, 0.0925], ["Al", 0.8948, 0.6629, 0.6789], ["O", 0.5311, 0.7116, 0.0345], ["La", 0.9858, 0.4301, 0.5242], ["O", 0.0935, 0.872, 0.7394], ["La", 0.8521, 0.844, 0.1689], ["La", 0.416, 0.8737, 0.8055], ["N", 0.0043, 0.7506, 0.315], ["O", 0.4726, 0.0374, 0.5331], ["La", 0.34, 0.6387, 0.0155], ["O", 0.2202, 0.6993, 0.1756], ["O", 0.4283, 0.5569, 0.1926], ["La", 0.7226, 0.38, 0.3788], ["N", 0.0073, 0.6195, 0.7818], ["La", 0.3075, 0.3836, 0.4922], ["La", 0.0225, 0.0966, 0.4254], ["La", 0.6987, 0.0665, 0.8739], ["O", 0.6997, 0.9805, 0.6691], ["N", 0.2966, 0.0088, 0.6905], ["La", 0.7917, 0.4035, 0.753], ["O", 0.3232, 0.7063, 0.8282], ["O", 0.4569, 0.1499, 0.1245], ["O", 0.4825, 0.1189, 0.8033], ["La", 0.585, 0.5977, 0.5752], ["La", 0.583, 0.8808, 0.4231], ["La", 0.138, 0.8813, 0.2206], ["La", 0.489, 0.3374, 0.7823], ["O", 0.6504, 0.5674, 0.3853], ["O", 0.0706, 0.9211, 0.4883], ["La", 0.6195, 0.6081, 0.1856], ["O", 0.2615, 0.3069, 0.0701], ["O", 0.2009, 0.7321, 0.498], ["O", 0.8323, 0.6041, 0.1684], ["O", 0.6469, 0.4087, 0.1837], ["O", 0.8902, 0.0153, 0.8375], ["La", 0.827, 0.3629, 0.0975], ["La", 0.757, 0.0945, 0.2669], ["La", 0.8243, 0.6684, 0.4002], ["N", 0.0015, 0.3574, 0.8048], ["O", 0.0573, 0.0962, 0.6673], ["O", 0.1889, 0.5033, 0.9237], ["O", 0.1057, 0.2779, 0.4557], ["O", 0.9778, 0.5352, 0.008], ["Al", 0.4103, 0.1097, 0.6613], ["La", 0.6814, 0.1567, 0.5688], ["La", 0.9886, 0.1864, 0.9174], ["La", 0.9673, 0.8264, 0.8859], ["O", 0.798, 0.226, 0.9611], ["O", 0.2878, 0.2846, 0.8414], ["O", 0.4103, 0.545, 0.502], ["O", 0.8142, 0.3163, 0.5555], ["N", 0.8099, 0.7762, 0.7478], ["O", 0.9134, 0.4924, 0.3639], ["O", 0.0251, 0.8404, 0.0733], ["O", 0.5995, 0.4974, 0.7338], ["O", 0.4131, 0.4403, 0.9676], ["La", 0.4556, 0.3545, 0.1518], ["Al", 0.8469, 0.6015, 0.0199], ["Al", 0.1536, 0.0075, 0.7478], ["La", 0.3364, 0.1222, 0.9589], ["O", 0.6922, 0.7858, 0.274], ["O", 0.7446, 0.5193, 0.9456], ["O", 0.6161, 0.2167, 0.3902], ["O", 0.231, 0.0409, 0.3457], ["N", 0.3887, 0.2571, 0.6183], ["O", 0.4074, 0.8099, 0.3877], ["La", 0.2799, 0.925, 0.4997], ["Al", 0.0419, 0.4997, 0.8729], ["O", 0.6714, 0.2518, 0.7452], ["Al", 0.6897, 0.8336, 0.6712], ["La", 0.9124, 0.9486, 0.6383], ["La", 0.6499, 0.6888, 0.873], ["La", 0.4319, 0.1283, 0.3357], ["O", 0.3519, 0.3015, 0.3088], ["O", 0.0133, 0.2897, 0.0975], ["O", 0.8293, 0.0536, 0.4748], ["O", 0.8303, 0.2638, 0.2637]]}, "run_times": ["r²SCAN and HSE06 on the channel's crystal in our DFT code (4 atoms): 11 s on 16 vCPUs (Intel Xeon).", "melt, quench and vibrations of the glass with PET-MAD, 6 runs (97 atoms): 1,445 to 1,793 s each on 4 vCPUs (AMD EPYC).", "r²SCAN relaxation of the glass in our DFT code, 6 runs (97 atoms): 278 to 640 s each on 16 vCPUs (AMD EPYC, Intel Xeon).", "levels of the glass in our DFT code, once with HSE06 and twice with dielectric-dependent PBE0, 6 runs (97 atoms): 256 to 972 s each on 16 vCPUs (AMD EPYC, Intel Xeon).", "melt and quench of the insulator on the channel with PET-MAD, 10 runs (276 atoms): 503 to 1,625 s each on 16 vCPUs (AMD EPYC, Intel Xeon).", "r²SCAN relaxation of the stack in our DFT code, 10 runs (366 atoms): 636 to 1,813 s each on 16 vCPUs (Intel Xeon)."]}